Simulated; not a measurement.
{"formula": "Y3SbS", "space_group": "Cmcm", "property": "magnetic moments under pressure", "method": {"name": "r²SCAN+rVV10, from cells of slightly less and more volume with the shape and atoms relaxed, at 0 K", "program": "dft", "known_error": "In our tests of r²SCAN on three strongly magnetic metals, the net moment's fall with pressure was within 12% of the measured one in two of them, but three times too small in YFe₂, and in 29 crystals whose d ln m/d ln V was 1 or more, another meta-GGA found no magnetic order in half, and typically differed by a factor of two in the rest."}, "notes": ["The values leave out spin–orbit coupling."], "caution": "The crystal's structure or ground state is in some doubt; see the notes after the results.", "structure": {"cell": {"a": 4.118, "b": 12.507, "c": 9.932}, "sites": [["Y", "4c", 0, 0.0687, 0.25], ["Y", "8f", 0, 0.3626, 0.0533], ["Sb", "4c", 0, 0.7519, 0.25], ["S", "4a", 0, 0, 0]], "relaxed_in": "r²SCAN+rVV10", "starting_structure": "a guess, made by putting other elements into another crystal's structure, and relaxing or resizing it with learned potentials"}, "values": {"log_moment_slope_with_log_volume": 3.14, "hydrostatic_bulk_modulus_GPa": 75.5}, "ground_state": {"method": "r²SCAN+rVV10", "program": "dft", "energy_above_hull_meV_per_atom": 0, "magnetic_order": "ferromagnetic", "kind_of_order_is_decided_in_this_method": false}, "notes_on_the_results": {"notes": ["With 2% less and more volume (steps of 0.02 in ln V), and the shape and atoms relaxed, in the same magnetic order, the pressure changes by +1.57 and −1.45 GPa, which is a bulk modulus of 75.5 GPa. Each 1% of volume changes a by 0.26%, b by 0.52% and c by 0.22%.", "The integral of the spin density's size, which is 0.11 μB per atom, changes by −6.42% when squeezed and by +6.14% when stretched, so d ln m/d ln V is 3.14. The net moment changes by −0.032 and +0.029 μB per formula unit.", "The remaining notes are on the crystal's structure and ground state.", "Learned potentials relaxed some other structures of this formula and put them higher, and DFT didn't calculate them, so one may still be lower.", "The magnetic order is undecided, since the lowest states are too close to rank with confidence. DFT often gives a metal weak moments that the real one lacks, so this one's may not be real."]}, "run_times": {"this_property": ["r²SCAN+rVV10 relaxation in a fixed cell, 6 runs (10 atoms, 400 k-points, spin-polarised): from 24 s (3 steps) to 65 s (4 steps) on 16 vCPUs (AMD EPYC), summing to 4.5 min."]}}